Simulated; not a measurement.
{"fragment": "C2H5", "formula": "C2H5", "covered_by": "Br*, 6 in the cell, or 5.3 a nm²", "face": "Mo(110)", "about": "Part of a network of reactions for the thermal atomic layer deposition of Mo on itself. The slab was cut from the crystal at rev-vdW-DF2's lattice (a = 3.149 Å), and is 6.7 Å thick, with its lowest 50% of atoms held. In rev-vdW-DF2's tests of this slab with Cl, CO and an adatom, a finer k-mesh than the energies' moved an energy of adsorption by up to 0.03 eV (1.5%), a wider cell (where the site was the same) by 0.02 eV (0.8%), and more held layers by 0.02 eV (0.9%), where the percentages are of those energies' mean size. ", "method": "Plane-wave PAW DFT in our DFT code. rev-vdW-DF2 made the structures and vibrations, from starts that learned potentials proposed, and r²SCAN+rVV10, optB88-vdW and RPBE are single points on those structures. optB88-vdW is close kin to rev-vdW-DF2, so their agreement shows little. RPBE has no dispersion, so it binds large fragments too weakly, to the slab and to each other. A star marks what is adsorbed. Energies are electronic, with no zero-point energy unless they say so. PET-MAD ran with D3 dispersion. The slab is Mo64, with its lowest 32 atoms held, in a cell of 1.12 nm² by 25 Å, with a dipole correction. Its k-mesh is 2×2 shifted for structures and 3×3 for energies, which are extrapolated from a Gaussian smearing of 0.2 eV. Each energy had a search for lower electronic states. rev-vdW-DF2's also tested for a magnet, and the other methods have spin only where it found one. In a bond or a structure the slab's atoms are marked (s) and the layer's (l), and z is from the slab's highest atom under the layer alone. Atoms count as bonded within 1.22 times the sum of their covalent radii plus 0.1 Å, and hollows of different stacking aren't told apart. Wavenumbers are with the slab held still, so by the reduced mass the stretch of a bond to one of its atoms is too low, by up to about half where that atom is much the lighter. The layer is held still too, so the stretch of a heavy atom's bond to one of its light atoms can be several times too low. The layer's copies are spectators, and whatever the equation names is added to them. Every structure has that same count, which stay whole on the slab but are arranged anew, and its energy is taken against the layer alone, as its own search arranged it, which needn't be the lowest way. What is added can squeeze the spectators into the rest of a small cell, which can cost more than on a wide face at this coverage. Only a metal atom that is added, bare or in a complex, may bond to spectators, and not if one of its ligands is their like. Any other bond to one counts as another species, and so as another step. Whether such a layer would form, or last at a process's temperature, isn't tested here.", "the_layer_alone_in_rev-vdW-DF2": {"copies_by_their_bonds": {"Br to 3 Mo": 6}}, "known_errors": ["Against 9 binding energies of H, O and small molecules on Ru, Rh and Ir, derived from measurements, the mean absolute error was 0.33 eV (29% of the mean size) in rev-vdW-DF2, 0.49 (43%) in r²SCAN+rVV10, 0.33 (29%) in optB88-vdW and 0.29 (25%) in RPBE. In rev-vdW-DF2, all of them were too strong. RPBE's error is mostly that of NH₃ and two alkanes, which it binds too weakly or not at all. In rev-vdW-DF2, 7 differences between them of over 0.2 eV (0.61 on average) were 25% off, and 100% had the right sign. So rev-vdW-DF2 missed our pass mark (0.2 eV and 25%, with differences under 50% off and 85% right in sign). Trends between faces are barely tested. No measured case had a halogen, a precursor or a large ligand, or was on Mo or a compound.", "That check is of clean faces. Among spectators only two values were checked, water's binding among O on Ru and CO's barrier to burning among O on Rh (with 0.44 of a layer, against the measured 0.5), and the mean absolute error was 0.18 eV (20% of the mean size) in rev-vdW-DF2, 0.33 (37%) in r²SCAN+rVV10, 0.18 (21%) in optB88-vdW and 0.27 (30%) in RPBE. These are too few for a pass.", "A lower arrangement may exist. A fragment that is no step's reactant has seldom had such a start.", "Of 161 random states and tops on covered faces, a search twice as long from another seed found one lower by over 0.1 eV for 29 (18%), by 1.12 eV at most, and only a higher one for 25. It found one for 1 of the 2 that had none.", "In 14 random cases with no spin in the narrower cells, VASP's r²SCAN+rVV10 gave the saddles' heights over their two ends within 0.008 eV of this program's on average (1.0% of their mean size), and 0.04 eV at worst."], "search": "The learned potential PET-MAD relaxed 72 starts, and then 32 changes to the lowest. Some were set aside, as it bonded to a spectator (8 starts); it broke up (2 starts). Another learned potential relaxed the lowest again. DFT relaxed 5 of the proposed structures.", "reaction": "2 CH4(g) → C2H5* + 1.5 H2(g)", "its_energy_eV": {"covered": {"rev-vdW-DF2": 1.08, "r²SCAN+rVV10": 1.1, "optB88-vdW": 1.13, "RPBE": 2.19, "range": "1.11 eV, 81% of their mean size (0.05 eV without RPBE)", "signs": "agree"}, "clean": {"rev-vdW-DF2": 0.4, "r²SCAN+rVV10": 0.38, "optB88-vdW": 0.49, "RPBE": 1.32}}, "rise_from_the_clean_face_eV": {"rev-vdW-DF2": 0.67, "r²SCAN+rVV10": 0.72, "optB88-vdW": 0.64, "RPBE": 0.87, "range": "0.23 eV, 32% of their mean size (0.08 eV without RPBE)", "signs": "agree"}, "in_rev-vdW-DF2": {"bonded": "C to 3 Mo; C to 1 Mo; H to 1 Mo", "bonded_on_the_clean_face": "C to 3 Mo; H to 1 Mo (×3); C to 1 Mo", "bonds_to_the_slab_Å": {"C1–Mo(s)": [2.33, 2.37, 2.56], "C4–Mo(s)": [2.5], "H7–Mo(s)": [2.02]}, "own_bonds_Å": {"C1–H2": 1.12, "C1–H3": 1.13, "C1–C4": 1.53, "C4–H5": 1.1, "C4–H6": 1.1, "C4–H7": 1.16}, "bader_charge_e": -0.46, "bader_charges_e": {"C1": -0.45, "H2": -0.01, "H3": 0.01, "C4": -0.05, "H5": 0.04, "H6": 0.04, "H7": -0.05}, "work_function_eV": {"the_layer_alone": 4.43, "with_it": 4.14}, "wavenumbers_cm-1": "146 167 236 254 320 375 572 914 919 1017 1124 1162 1292 1304 1384 1545 2329 2661 2722 2953 3029", "to_the_nearest_spectators_Å": ["H2–Br(l) 2.71", "H5–Br(l) 3.13", "H7–Br(l) 3.14"], "structure_Å": "C1 0.00 0.00 1.71; H2 -0.28 -1.04 2.02; H3 -0.88 0.62 2.03; C4 1.23 0.43 2.50; H5 1.12 1.42 2.96; H6 1.50 -0.32 3.26; H7 2.23 0.48 1.91; Mo(s) -0.24 -1.90 0.00; Mo(s) -1.21 0.74 -0.14; Mo(s) 1.53 0.65 0.02; Br(l) -0.37 -3.75 2.14; Br(l) -0.54 3.92 2.07; Br(l) 4.93 2.08 2.04"}, "run_times": ["a search for a fragment's layers with the learned potential PET-MAD (78 atoms): 1,186 s on 16 vCPUs (AMD EPYC).", "anneals by molecular dynamics, and relaxations with a learned potential, and not DFT (70 atoms): 137 s on one shared H100.", "relaxations with a learned potential, and not DFT, 2 runs (70 to 77 atoms): 1 s each on one shared H100.", "rev-vdW-DF2 relaxation of a slab in our DFT code, 10 runs (70 to 77 atoms): 35 to 335 s each on 16 vCPUs (AMD EPYC, Intel Xeon).", "rev-vdW-DF2 single point on a slab in our DFT code, with a search for lower electronic states, 4 runs (70 to 77 atoms): 18 to 619 s each on 16 vCPUs (AMD EPYC, Intel Xeon).", "a search for a fragment's poses with the learned potential PET-MAD (71 atoms): 98 s on 16 vCPUs (AMD EPYC).", "a search for a fragment's poses among spectators with the learned potential PET-MAD (77 atoms): 305 s on 16 vCPUs (AMD EPYC).", "r²SCAN+rVV10 single point on a slab in our DFT code, with a search for lower electronic states, 2 runs (70 to 77 atoms): 139 to 148 s each on 16 vCPUs (AMD EPYC).", "optB88-vdW single point on a slab in our DFT code, with a search for lower electronic states, 2 runs (70 to 77 atoms): 65 to 77 s each on 16 vCPUs (Intel Xeon).", "RPBE single point on a slab in our DFT code, with a search for lower electronic states, 2 runs (70 to 77 atoms): 48 to 137 s each on 16 vCPUs (Intel Xeon).", "rev-vdW-DF2 force constants of an adsorbate by finite differences in our DFT code, 2 runs (77 atoms): 470 to 511 s each on 16 vCPUs (Intel Xeon)."]}